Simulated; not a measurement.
{"formula": "Cs4Np3Si4O17", "space_group": "C2/m", "property": "orbital make-up of the electronic states", "method": {"name": "r²SCAN+U (U = 1 eV on Np), with Löwdin's projections of the states", "program": "dft", "known_error": "We haven't tested it with a U on an f shell, and without a U another choice of orbitals often changes a share by 10 to 60% of itself, and typically moves a centre by 0.1 eV, or by 0.3 for an early metal's d and 0.7 for a metal's p."}, "notes": ["The DFT code projects the states on free atoms' orbitals, made orthogonal by Löwdin's method, and our own script averages over energy, so counts and shares are approximate.", "A shell's centre is the mean energy of the middle 80% of its filled states, over all its element's atoms, and its marks are the means around their 10% and 90% points. Its count includes its share of the bonds, so a formally empty shell has one too.", "What a shell has below the lowest energy that is counted, as in the 2s bands of N, O and F, is left out, so its count can be short.", "Energies are from the valence-band top, and states are counted down to −12 eV, or −17 for Cs 5p. A shell may have gaps between its marks, so its centre is a mean and needn't be a level. Weight in a distant band can pull a mark far out, and the centre too.", "The U lowers the filled states of the shell that it acts on and raises the empty ones, so these figures depend on its size.", "In reality the 5f states of Np are much changed by spin–orbit coupling and by correlation, which are left out, so their figures are only a rough guide.", "The shares of the highest filled and the lowest empty state are means over any states that are degenerate with them. Those within 0.3 eV can differ, since a flatter band nearby can outweigh that state.", "The rest of the states lies in shells that aren't named, such as most elements' outer s, or in no orbital, as between the atoms. Most metals' empty p shells aren't projected on, so their neighbours' counts and shares take in part of that weight.", "The empty d shell of Cs isn't projected on, so the other atoms' shares take in part of that weight.", "The d shell of Np is wide enough to take in part of the neighbours' states, so its weight in the filled states can be too high.", "These states are calculated without spin–orbit coupling, which would split Cs 5p.", "The remaining notes are on the crystal's structure and ground state.", "The ground state's moments on neptunium are the spins alone, without the orbital moments that spin–orbit coupling brings. The real moments on neptunium, and their order, may be quite different, or they may vanish.", "r²SCAN+U can choose the wrong magnetic order, or give one to a crystal that really has none."], "caution": "The crystal's structure or ground state is in some doubt; see the notes after the results.", "structure": {"cell": {"a": 11.54, "b": 7.574, "c": 11.86, "beta": 106.63}, "sites": [["Cs", "4i", 0.3188, 0, 0.4814], ["Cs", "4i", 0.3511, 0, 0.0776], ["Np", "2a", 0, 0, 0], ["Np", "4i", 0.0493, 0, 0.6854], ["Si", "8j", 0.1604, 0.2943, 0.2339], ["O", "2c", 0, 0, 0.5], ["O", "4i", 0.0899, 0, 0.8788], ["O", "4i", 0.3871, 0, 0.7842], ["O", "8j", 0.0918, 0.2015, 0.3208], ["O", "8j", 0.1251, 0.2031, 0.1051], ["O", "8j", 0.1943, 0.2024, 0.7031]], "relaxed_in": "r²SCAN+U (U = 1 eV on Np)", "starting_structure": "a guess, made by putting other elements into another crystal's structure, and relaxing or resizing it with learned potentials"}, "values": {"filled_shells": {"Cs 5p": {"electrons_per_atom": 5.9, "centre_eV": -7.55, "lower_mark_eV": -8.0, "upper_mark_eV": -6.5}, "Np 6d": {"electrons_per_atom": 1.5, "centre_eV": -4.18, "lower_mark_eV": -6.4, "upper_mark_eV": -2.6}, "Np 5f": {"electrons_per_atom": 3.6, "centre_eV": -1.59, "lower_mark_eV": -3.7, "upper_mark_eV": -0.3}, "Si 3p": {"electrons_per_atom": 0.9, "centre_eV": -5.06, "lower_mark_eV": -7.6, "upper_mark_eV": -2.9}, "O 2p": {"electrons_per_atom": 4.9, "centre_eV": -3.33, "lower_mark_eV": -6.0, "upper_mark_eV": -1.7}}, "shares_within_0.3_eV_of_the_valence_band_top_percent": {"Np 5f": 85, "O 2p": 13, "the rest": 2}, "shares_within_0.3_eV_of_the_conduction_band_bottom_percent": {"Np 5f": 75, "O 2p": 21, "Np 6d": 1, "the rest": 2}, "shares_of_the_highest_filled_state_percent": {"Np 5f": 83, "O 2p": 14, "the rest": 2}, "shares_of_the_lowest_empty_state_percent": {"Np 5f": 75, "O 2p": 20, "Np 6d": 2, "the rest": 2}, "other_spins_edge_below_the_valence_band_top_eV": 0.41, "other_spins_edge_above_the_conduction_band_bottom_eV": 1.41, "top_and_bottom_have_opposite_spins": false}, "ground_state": {"method": "r²SCAN+U", "program": "dft", "energy_above_hull_meV_per_atom": 20, "magnetic_order": "ferrimagnetic", "kind_of_order_is_decided_in_this_method": false}, "notes_on_the_results": {"notes": ["The highest energy at which Cs 5p holds most of the states is −7.15 eV, and the next band begins 0.35 eV above that.", "The remaining notes are on the crystal's structure and ground state.", "The magnetic order is undecided, since the lowest states are too close to rank with confidence.", "An order of the f orbitals strains the crystal by up to 0.3% and shifts atoms by up to 0.04 Å, which is averaged out in the structure that is given.", "The electrons with a U may settle in several states, and this is the lowest that a search found in this cell."]}, "run_times": {"this_property": ["r²SCAN+U single point with density of states (28 atoms, 75 k-points, 405-point k-mesh for the density of states, spin-polarised): 3.8 min on 16 vCPUs (AMD EPYC)."]}}